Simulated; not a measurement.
{"pair": "Cr–Mn", "atomic_numbers": [24, 25], "series": ["Short-range repulsion between Cr and another atom", "Short-range repulsion between Mn and another atom"], "about": "The energy of two neutral atoms as they're pushed together, over that of the separate atoms in the same method. It sets how an ion scatters and slows in plasma etching, sputtering and implantation. Each value is that of the lowest electronic state found with the nuclei at rest. A real collision can be too fast to stay in that state, and can eject electrons, and in a solid the neighbours change the last few eV.", "method": "All-electron calculations in PySCF, spin-unrestricted, with scalar relativity (spin-free X2C), Gaussian nuclei, density fitting and no spin–orbit coupling. The basis is Dyall's uncontracted all-electron triple-zeta one, to which we added even-tempered diffuse functions, and d and f functions in its gaps. It has no counterpoise correction. Of the functionals, r²SCAN is the main one, and only ωB97M-V has a term for dispersion.", "search": "At each distance r²SCAN searched the spins and the numbers of filled σ, π, δ and φ orbitals, in the like double-zeta basis, with real orbitals and the symmetry C2v. It moved one electron at a time, tried the neighbouring distances' configurations and orbitals, and tried opposite spins on the two atoms. The other methods ranked up to twelve of its configurations within 2 eV of its lowest, in that basis. Its own lowest few and each of theirs were then run in the triple-zeta basis, where each method gives its lowest. They all start from r²SCAN's orbitals, so they can miss a state that it puts higher or lacks, as where Hartree–Fock would part the two spins further, or slide into another of the same symmetry. No solution's stability was tested, so one may be a saddle point, and too high. For each free atom, up to eight within 2 eV were run in every method. A d-block atom was also run from every high-spin filling of its s and d orbitals, and of their hybrids. Under about 100 eV, Hartree–Fock then made a like search of its own for the pair, and gives the lower of its two results. MP2 and CCSD(T) weren't run on that search's states.", "correlated_methods": "CCSD(T) is unrestricted MP2 in the triple-zeta basis, plus the difference between CCSD(T) and MP2 in the double-zeta one, without its highest empty orbitals. For the pair it's the lowest over the configurations that are lowest in r²SCAN, ωB97M-V or MP2. A run with an amplitude over 0.6 has broken down, and isn't counted, for the pair or for an atom. CCSD(T) also needs the same Hartree–Fock determinant in both bases. So under 100 eV it isn't given where a jump in the difference between their MP2 correlation energies suggests otherwise, as at about 0.2% of points. MP2 and CCSD(T) correlate the outer 29 of the 49 electrons, and are given only at distances where a gap still lies between those and the rest. In MP2 tests of four heavy pairs that freeze shallow shells, that raised the repulsion by up to 4% at 20 to 110 eV, and by up to 16% at a few eV.", "formulas": "ZBL, Kr–C and Molière aren't calculations of this pair. They're the general screened Coulomb formulas that simulators of sputtering and implantation use, with the last two on Firsov's screening length, as in SDTrimSP's manual (Mutzke et al., report IPP 2019-02).", "numerical_checks": "A sample of 89 pairs was searched again, about twice as widely. Atoms with open d shells are the hardest to search, and there is one such atom in 39 of those pairs, and two in 14. Of the sample's 1845 distances, the second search was over 0.05 eV lower at 5 (at worst by 0.08 eV, for Mg–La at 2.2 Å, or 4% of its energy of 2.11 eV), and the first at 4 (at worst by 0.12 eV, for Br–Zr at 2 Å, or 7.1% of its energy of -1.67 eV). At 24 test geometries of 12 pairs, a much finer grid, exact integrals on the same density, and dropping fewer nearly dependent functions each moved r²SCAN's repulsion by at most 0.004 eV, and at most 0.7%.", "lab_check": "This sort of pair hasn't been checked against measurements, which we have only for pairs of noble gases. Pairs of noble gases missed our check against 26 curves of 14 pairs, which were fitted to the scattering of fast beams between 1954 and 1974, and mostly come from one review (Leonas, Sov. Phys. Usp. 15, 266 (1973)). At the middles of those curves, from 0.4 to 78 eV, r²SCAN's closest approach is off by a mean 5.4% (the mark was 5%, the signed mean is +3.7% and the worst 13%), CCSD(T)'s by 5.4% and the ZBL formula's by 9.7%. In its changes between pairs, of a mean 0.61 Å, r²SCAN is off by 21% (the mark was a third), with the right sign in 219 of the 222 over 0.1 Å.", "doubts": ["Some of these results are doubtful; see the notes after them."], "free_atoms_in_r²SCAN": {"Cr": {"spin": 6, "highest_filled_level_eV": -3.82}, "Mn": {"spin": 5, "highest_filled_level_eV": -4.55}}, "energies_eV": [{"distance_Å": 0.2, "r²SCAN": 11084.3, "LDA": 11063.1, "PBE0": 11080.2, "ωB97M-V": 11085.2, "Hartree–Fock": 11095.4, "ZBL": 10890.3, "Kr–C": 10950.5, "Molière": 10617.2}, {"distance_Å": 0.25, "r²SCAN": 6755.1, "LDA": 6737.2, "PBE0": 6751.2, "ωB97M-V": 6754.8, "Hartree–Fock": 6762.5, "MP2": 6758.7, "CCSD(T)": 6759.2, "ZBL": 6734.9, "Kr–C": 6852.1, "Molière": 6775.1}, {"distance_Å": 0.3, "r²SCAN": 4318.6, "LDA": 4304.0, "PBE0": 4315.7, "ωB97M-V": 4318.5, "Hartree–Fock": 4323.6, "MP2": 4320.5, "CCSD(T)": 4320.9, "ZBL": 4407.1, "Kr–C": 4536.3, "Molière": 4615.8}, {"distance_Å": 0.35, "r²SCAN": 2903.6, "LDA": 2891.2, "PBE0": 2901.4, "ωB97M-V": 2903.9, "Hartree–Fock": 2908.3, "MP2": 2905.2, "CCSD(T)": 2905.7, "ZBL": 3007.2, "Kr–C": 3125.4, "Molière": 3292.2}, {"distance_Å": 0.4, "r²SCAN": 2047.3, "LDA": 2036.3, "PBE0": 2045.9, "ωB97M-V": 2048.1, "Hartree–Fock": 2053.4, "MP2": 2049.2, "CCSD(T)": 2049.9, "ZBL": 2120.2, "Kr–C": 2219.2, "Molière": 2426.5}, {"distance_Å": 0.45, "r²SCAN": 1492.0, "LDA": 1482.9, "PBE0": 1491.4, "ωB97M-V": 1493.2, "Hartree–Fock": 1500.3, "MP2": 1494.0, "CCSD(T)": 1495.1, "ZBL": 1534.9, "Kr–C": 1614.1, "Molière": 1832.0}, {"distance_Å": 0.5, "r²SCAN": 1062.0, "LDA": 1053.9, "PBE0": 1061.2, "ωB97M-V": 1062.6, "Hartree–Fock": 1069.5, "MP2": 1062.0, "CCSD(T)": 1063.9, "ZBL": 1135.5, "Kr–C": 1197.5, "Molière": 1408.1}, {"distance_Å": 0.6, "r²SCAN": 530.2, "LDA": 524.2, "PBE0": 529.7, "ωB97M-V": 530.7, "Hartree–Fock": 536.1, "MP2": 529.3, "CCSD(T)": 531.2, "ZBL": 654.1, "Kr–C": 691.6, "Molière": 864.0}, {"distance_Å": 0.7, "r²SCAN": 278.1, "LDA": 273.3, "PBE0": 278.0, "ωB97M-V": 278.8, "Hartree–Fock": 285.0, "MP2": 276.6, "CCSD(T)": 279.1, "ZBL": 396.9, "Kr–C": 420.1, "Molière": 548.8}, {"distance_Å": 0.8, "r²SCAN": 153.5, "LDA": 149.3, "PBE0": 153.8, "ωB97M-V": 154.4, "Hartree–Fock": 162.2, "MP2": 151.1, "CCSD(T)": 154.6, "ZBL": 250.3, "Kr–C": 265.2, "Molière": 356.8}, {"distance_Å": 0.9, "r²SCAN": 87.48, "LDA": 83.39, "PBE0": 88.12, "ωB97M-V": 88.57, "Hartree–Fock": 98.16, "MP2": 83.27, "CCSD(T)": 88.56, "ZBL": 162.6, "Kr–C": 172.5, "Molière": 235.9}, {"distance_Å": 1.0, "r²SCAN": 49.74, "LDA": 45.65, "PBE0": 50.75, "ωB97M-V": 51.06, "Hartree–Fock": 62.37, "MP2": 42.95, "CCSD(T)": 50.67, "ZBL": 108.2, "Kr–C": 114.8, "Molière": 158.0}, {"distance_Å": 1.1, "r²SCAN": 27.42, "LDA": 23.14, "PBE0": 28.74, "ωB97M-V": 28.97, "Hartree–Fock": 40.86, "MP2": 17.42, "CCSD(T)": 28.3, "ZBL": 73.52, "Kr–C": 77.77, "Molière": 106.9}, {"distance_Å": 1.2, "r²SCAN": 14.34, "LDA": 10.07, "PBE0": 15.77, "ωB97M-V": 15.99, "Hartree–Fock": 27.96, "MP2": 1.422, "CCSD(T)": 15.21, "ZBL": 50.83, "Kr–C": 53.45, "Molière": 72.93}, {"distance_Å": 1.3, "r²SCAN": 7.2, "LDA": 3.0, "PBE0": 8.864, "ωB97M-V": 9.087, "Hartree–Fock": 20.2, "MP2": -8.122, "CCSD(T)": 8.232, "ZBL": 35.71, "Kr–C": 37.14, "Molière": 50.11}, {"distance_Å": 1.4, "r²SCAN": 3.656, "LDA": -0.506, "PBE0": 5.411, "ωB97M-V": 5.677, "Hartree–Fock": 14.72, "MP2": 2.242, "CCSD(T)": 4.607, "ZBL": 25.45, "Kr–C": 26.04, "Molière": 34.63}, {"distance_Å": 1.5, "r²SCAN": 2.037, "LDA": -1.936, "PBE0": 3.697, "ωB97M-V": 3.977, "Hartree–Fock": 10.89, "MP2": 5.18, "CCSD(T)": 2.844, "ZBL": 18.39, "Kr–C": 18.39, "Molière": 24.06}, {"distance_Å": 1.6, "r²SCAN": 1.341, "LDA": -2.246, "PBE0": 2.829, "ωB97M-V": 3.1, "Hartree–Fock": 8.126, "MP2": -4.088, "CCSD(T)": 2.127, "ZBL": 13.45, "Kr–C": 13.07, "Molière": 16.79}, {"distance_Å": 1.8, "r²SCAN": 0.492, "LDA": -1.773, "PBE0": 1.36, "ωB97M-V": 1.497, "Hartree–Fock": 4.642, "MP2": 2.383, "CCSD(T)": 1.125, "ZBL": 7.436, "Kr–C": 6.693, "Molière": 8.27}, {"distance_Å": 2.0, "r²SCAN": -0.179, "LDA": -1.733, "PBE0": 0.399, "ωB97M-V": 0.52, "Hartree–Fock": 2.699, "MP2": 1.1, "CCSD(T)": 0.455, "ZBL": 4.274, "Kr–C": 3.478, "Molière": 4.124}, {"distance_Å": 2.2, "r²SCAN": -0.567, "LDA": -1.664, "PBE0": -0.155, "ωB97M-V": -0.034, "Hartree–Fock": 1.551, "MP2": 0.363, "CCSD(T)": -0.012, "ZBL": 2.536, "Kr–C": 1.827, "Molière": 2.077}], "closest_approach": {"about": "The turning point of a head-on collision with that energy in the centre-of-mass frame, by interpolating each method's energies.", "values": [{"energy_eV": 1, "distance_Å": {"r²SCAN": 1.67, "LDA": 1.347, "PBE0": 1.865, "ωB97M-V": 1.892, "MP2": 2.022, "CCSD(T)": 1.832, "ZBL": 2.582, "Kr–C": 2.39, "Molière": 2.416}, "formulas'_errors_in_%_of_r²SCAN's_distance": {"ZBL": 54.7, "Kr–C": 43.1, "Molière": 44.7}, "of_the_methods_but_Hartree–Fock": {"spread_in_%_of_r²SCAN's_distance": 40.4, "against_ZBL": "all stop the atoms closer together"}}, {"energy_eV": 3, "distance_Å": {"r²SCAN": 1.432, "LDA": 1.3, "PBE0": 1.579, "ωB97M-V": 1.611, "Hartree–Fock": 1.961, "MP2": 1.527, "CCSD(T)": 1.486, "ZBL": 2.134, "Kr–C": 2.046, "Molière": 2.092}, "formulas'_errors_in_%_of_r²SCAN's_distance": {"ZBL": 49.1, "Kr–C": 42.9, "Molière": 46.1}, "of_the_methods_but_Hartree–Fock": {"spread_in_%_of_r²SCAN's_distance": 21.7, "against_ZBL": "all stop the atoms closer together"}}, {"energy_eV": 10, "distance_Å": {"r²SCAN": 1.253, "LDA": 1.201, "PBE0": 1.278, "ωB97M-V": 1.282, "Hartree–Fock": 1.529, "MP2": 1.14, "CCSD(T)": 1.268, "ZBL": 1.698, "Kr–C": 1.679, "Molière": 1.746}, "formulas'_errors_in_%_of_r²SCAN's_distance": {"ZBL": 35.6, "Kr–C": 34.1, "Molière": 39.4}, "of_the_methods_but_Hartree–Fock": {"spread_in_%_of_r²SCAN's_distance": 11.3, "against_ZBL": "all stop the atoms closer together"}}, {"energy_eV": 30, "distance_Å": {"r²SCAN": 1.085, "LDA": 1.064, "PBE0": 1.093, "ωB97M-V": 1.094, "Hartree–Fock": 1.18, "MP2": 1.045, "CCSD(T)": 1.09, "ZBL": 1.351, "Kr–C": 1.36, "Molière": 1.439}, "formulas'_errors_in_%_of_r²SCAN's_distance": {"ZBL": 24.5, "Kr–C": 25.3, "Molière": 32.6}, "of_the_methods_but_Hartree–Fock": {"spread_in_%_of_r²SCAN's_distance": 4.5, "against_ZBL": "all stop the atoms closer together"}}, {"energy_eV": 100, "distance_Å": {"r²SCAN": 0.876, "LDA": 0.869, "PBE0": 0.877, "ωB97M-V": 0.878, "Hartree–Fock": 0.896, "MP2": 0.87, "CCSD(T)": 0.878, "ZBL": 1.02, "Kr–C": 1.035, "Molière": 1.117}, "formulas'_errors_in_%_of_r²SCAN's_distance": {"ZBL": 16.4, "Kr–C": 18.1, "Molière": 27.5}, "of_the_methods_but_Hartree–Fock": {"spread_in_%_of_r²SCAN's_distance": 1.1, "against_ZBL": "all stop the atoms closer together"}}, {"energy_eV": 300, "distance_Å": {"r²SCAN": 0.688, "LDA": 0.685, "PBE0": 0.688, "ωB97M-V": 0.688, "Hartree–Fock": 0.691, "MP2": 0.687, "CCSD(T)": 0.688, "ZBL": 0.76, "Kr–C": 0.772, "Molière": 0.841}, "formulas'_errors_in_%_of_r²SCAN's_distance": {"ZBL": 10.5, "Kr–C": 12.3, "Molière": 22.3}, "of_the_methods_but_Hartree–Fock": {"spread_in_%_of_r²SCAN's_distance": 0.5, "against_ZBL": "all stop the atoms closer together"}}, {"energy_eV": 1000, "distance_Å": {"r²SCAN": 0.509, "LDA": 0.508, "PBE0": 0.509, "ωB97M-V": 0.509, "Hartree–Fock": 0.51, "MP2": 0.509, "CCSD(T)": 0.509, "ZBL": 0.522, "Kr–C": 0.532, "Molière": 0.569}, "formulas'_errors_in_%_of_r²SCAN's_distance": {"ZBL": 2.6, "Kr–C": 4.5, "Molière": 11.9}, "of_the_methods_but_Hartree–Fock": {"spread_in_%_of_r²SCAN's_distance": 0.3, "against_ZBL": "all stop the atoms closer together"}}, {"energy_eV": 3000, "distance_Å": {"r²SCAN": 0.3456, "LDA": 0.3451, "PBE0": 0.3455, "ωB97M-V": 0.3456, "Hartree–Fock": 0.3458, "MP2": 0.3457, "CCSD(T)": 0.3457, "ZBL": 0.3503, "Kr–C": 0.3558, "Molière": 0.3647}, "formulas'_errors_in_%_of_r²SCAN's_distance": {"ZBL": 1.4, "Kr–C": 2.9, "Molière": 5.5}, "of_the_methods_but_Hartree–Fock": {"spread_in_%_of_r²SCAN's_distance": 0.2, "against_ZBL": "all stop the atoms closer together"}}]}, "momentum_transfer_cross_section": {"about": "The classical scattering integral of 1 − cos θ over the impact area, at that energy in the centre-of-mass frame, by our own quadrature. A calculated curve counts only where it's positive, so the pair's attraction is left out. The nuclear stopping is the energy that the moving atom loses to one at rest, integrated over the impact area, and so is that area times half its loss in a head-on collision. It's for the elements' mean masses, and leaves out electronic stopping.", "values": [{"energy_eV": 100, "area_Å²": {"r²SCAN": 2.77, "LDA": 2.74, "PBE0": 2.77, "ωB97M-V": 2.77, "MP2": 2.77, "CCSD(T)": 2.78, "ZBL": 3.89, "Kr–C": 4.0, "Molière": 4.6}, "formulas'_errors_in_%_of_r²SCAN's_area": {"ZBL": 40.4, "Kr–C": 44.4, "Molière": 66.1}, "nuclear_stopping": {"Cr on Mn": {"energy_in_the_laboratory_eV": 195, "eV_Å²": {"r²SCAN": 269.0, "ZBL": 378.0}}, "Mn on Cr": {"energy_in_the_laboratory_eV": 206, "eV_Å²": {"r²SCAN": 285.0, "ZBL": 400.0}}}}, {"energy_eV": 300, "area_Å²": {"r²SCAN": 1.76, "LDA": 1.75, "PBE0": 1.76, "ωB97M-V": 1.76, "MP2": 1.77, "CCSD(T)": 1.76, "ZBL": 2.23, "Kr–C": 2.31, "Molière": 2.73}, "formulas'_errors_in_%_of_r²SCAN's_area": {"ZBL": 26.8, "Kr–C": 31.2, "Molière": 55.1}, "nuclear_stopping": {"Cr on Mn": {"energy_in_the_laboratory_eV": 584, "eV_Å²": {"r²SCAN": 513.0, "ZBL": 651.0}}, "Mn on Cr": {"energy_in_the_laboratory_eV": 617, "eV_Å²": {"r²SCAN": 542.0, "ZBL": 688.0}}}}, {"energy_eV": 1000, "area_Å²": {"r²SCAN": 0.989, "LDA": 0.986, "PBE0": 0.987, "ωB97M-V": 0.988, "MP2": 0.993, "CCSD(T)": 0.989, "ZBL": 1.1, "Kr–C": 1.14, "Molière": 1.34}, "formulas'_errors_in_%_of_r²SCAN's_area": {"ZBL": 11.5, "Kr–C": 15.6, "Molière": 35.7}, "nuclear_stopping": {"Cr on Mn": {"energy_in_the_laboratory_eV": 1946, "eV_Å²": {"r²SCAN": 961.0, "ZBL": 1070.0}}, "Mn on Cr": {"energy_in_the_laboratory_eV": 2057, "eV_Å²": {"r²SCAN": 1020.0, "ZBL": 1130.0}}}}, {"energy_eV": 3000, "area_Å²": {"r²SCAN": 0.51, "LDA": 0.508, "PBE0": 0.51, "ωB97M-V": 0.51, "MP2": 0.511, "CCSD(T)": 0.51, "ZBL": 0.523, "Kr–C": 0.542, "Molière": 0.597}, "formulas'_errors_in_%_of_r²SCAN's_area": {"ZBL": 2.6, "Kr–C": 6.2, "Molière": 17.1}, "nuclear_stopping": {"Cr on Mn": {"energy_in_the_laboratory_eV": 5839, "eV_Å²": {"r²SCAN": 1490.0, "ZBL": 1530.0}}, "Mn on Cr": {"energy_in_the_laboratory_eV": 6170, "eV_Å²": {"r²SCAN": 1570.0, "ZBL": 1610.0}}}}]}, "electronic_states": {"about": "In r²SCAN. The screening is the energy as a share of the bare nuclei's repulsion. The spin is the excess of electrons with one spin over those with the other, or 2S. Where S² is well over S(S + 1), the determinant mixes several spin states, and its spin needn't be the true ground state's. Other methods' spins are given where their lowest configuration's differs. A dipole is positive if the second atom's end is. The next configuration's energy is over the lowest's, and is given only where one that was run lies within 1 eV. It has to differ in its numbers of σ, π, δ or φ electrons, or of doubly filled orbitals.", "values": [{"distance_Å": 0.2, "screening": 0.257, "electrons": "22 σ, 22 π, 5 δ", "spin": 3, "S²": 4.32, "highest_filled_level_eV": -5.08, "dipole_D": 0.41, "next_configuration_eV": 0.24, "starts_tried": 27}, {"distance_Å": 0.25, "screening": 0.195, "electrons": "21 σ, 24 π, 4 δ", "spin": 1, "S²": 0.76, "highest_filled_level_eV": -5.18, "dipole_D": 0.31, "starts_tried": 7}, {"distance_Å": 0.3, "screening": 0.15, "electrons": "21 σ, 24 π, 4 δ", "spin": 1, "S²": 0.76, "highest_filled_level_eV": -5.79, "dipole_D": 0.12, "starts_tried": 8}, {"distance_Å": 0.35, "screening": 0.118, "electrons": "21 σ, 24 π, 4 δ", "spin": 1, "S²": 0.76, "highest_filled_level_eV": -6.53, "dipole_D": 0.03, "starts_tried": 8}, {"distance_Å": 0.4, "screening": 0.0948, "electrons": "22 σ, 23 π, 4 δ", "spin": 1, "S²": 0.77, "highest_filled_level_eV": -5.61, "dipole_D": 0.39, "next_configuration_eV": 0.45, "starts_tried": 9}, {"distance_Å": 0.45, "screening": 0.0777, "electrons": "22 σ, 23 π, 4 δ", "spin": 1, "S²": 0.76, "highest_filled_level_eV": -4.24, "dipole_D": 0.29, "next_configuration_eV": 0.6, "starts_tried": 18}, {"distance_Å": 0.5, "screening": 0.0615, "electrons": "24 σ, 21 π, 4 δ", "spin": 1, "S²": 0.77, "highest_filled_level_eV": -4.0, "dipole_D": -0.05, "starts_tried": 12}, {"distance_Å": 0.6, "screening": 0.0368, "electrons": "24 σ, 21 π, 4 δ", "spin": 1, "S²": 0.76, "highest_filled_level_eV": -3.02, "dipole_D": -0.3, "next_configuration_eV": 0.9, "starts_tried": 10}, {"distance_Å": 0.7, "screening": 0.0225, "electrons": "24 σ, 21 π, 4 δ", "spin": 1, "S²": 0.76, "highest_filled_level_eV": -3.0, "dipole_D": -0.57, "next_configuration_eV": 0.48, "starts_tried": 11}, {"distance_Å": 0.8, "screening": 0.0142, "electrons": "24 σ, 21 π, 4 δ", "spin": 1, "S²": 0.76, "highest_filled_level_eV": -3.16, "dipole_D": -0.66, "next_configuration_eV": 0.41, "starts_tried": 14}, {"distance_Å": 0.9, "screening": 0.00911, "electrons": "24 σ, 21 π, 4 δ", "spin": 1, "S²": 0.76, "highest_filled_level_eV": -3.3, "dipole_D": -0.66, "next_configuration_eV": 0.37, "starts_tried": 18}, {"distance_Å": 1.0, "screening": 0.00576, "electrons": "24 σ, 21 π, 4 δ", "spin": 1, "S²": 0.76, "highest_filled_level_eV": -3.37, "dipole_D": -0.62, "next_configuration_eV": 0.23, "starts_tried": 21}, {"distance_Å": 1.1, "screening": 0.00349, "electrons": "25 σ, 20 π, 4 δ", "spin": 1, "S²": 0.76, "highest_filled_level_eV": -2.97, "dipole_D": -0.37, "next_configuration_eV": 0.17, "starts_tried": 21}, {"distance_Å": 1.2, "screening": 0.00199, "electrons": "24 σ, 20 π, 5 δ", "spin": 1, "S²": 0.75, "highest_filled_level_eV": -2.79, "dipole_D": -0.45, "next_configuration_eV": 0.55, "starts_tried": 34}, {"distance_Å": 1.3, "screening": 0.00108, "electrons": "24 σ, 20 π, 5 δ", "spin": 1, "S²": 0.89, "highest_filled_level_eV": -2.56, "dipole_D": -0.44, "next_configuration_eV": 0.81, "starts_tried": 35}, {"distance_Å": 1.4, "screening": 0.000592, "electrons": "24 σ, 20 π, 5 δ", "spin": 1, "S²": 1.02, "highest_filled_level_eV": -2.84, "dipole_D": -0.42, "next_configuration_eV": 0.92, "starts_tried": 35}, {"distance_Å": 1.5, "screening": 0.000354, "electrons": "24 σ, 20 π, 5 δ", "spin": 1, "S²": 1.54, "highest_filled_level_eV": -2.85, "dipole_D": -0.43, "next_configuration_eV": 0.68, "starts_tried": 32}, {"distance_Å": 1.6, "screening": 0.000248, "electrons": "24 σ, 20 π, 5 δ", "spin": 1, "S²": 2.0, "highest_filled_level_eV": -2.68, "dipole_D": -0.49, "spin_in_other_methods": {"MP2": 3}, "next_configuration_eV": 0.31, "starts_tried": 40}, {"distance_Å": 1.8, "screening": 0.000102, "electrons": "25 σ, 20 π, 4 δ", "spin": 1, "S²": 3.88, "highest_filled_level_eV": -3.52, "dipole_D": -0.8, "next_configuration_eV": 0.28, "starts_tried": 43}, {"distance_Å": 2.0, "screening": -4.13e-05, "electrons": "25 σ, 20 π, 4 δ", "spin": 1, "S²": 4.65, "highest_filled_level_eV": -3.52, "dipole_D": -0.85, "next_configuration_eV": 0.36, "starts_tried": 46}, {"distance_Å": 2.2, "screening": -0.000144, "electrons": "25 σ, 20 π, 4 δ", "spin": 1, "S²": 5.09, "highest_filled_level_eV": -3.56, "dipole_D": -0.87, "next_configuration_eV": 0.46, "starts_tried": 32}]}, "convergence_with_the_basis": [{"distance_Å": 0.35, "r²SCAN_eV": {"double_zeta": 2955.2, "triple_zeta": 2903.6, "quadruple_zeta": 2901.9}, "triple_over_quadruple_in_%": 0.1}, {"distance_Å": 0.7, "r²SCAN_eV": {"double_zeta": 288.1, "triple_zeta": 278.1, "quadruple_zeta": 277.3}, "triple_over_quadruple_in_%": 0.3}, {"distance_Å": 1.1, "r²SCAN_eV": {"double_zeta": 28.11, "triple_zeta": 27.42, "quadruple_zeta": 27.35}, "triple_over_quadruple_in_%": 0.2}, {"distance_Å": 1.4, "r²SCAN_eV": {"double_zeta": 3.738, "triple_zeta": 3.656, "quadruple_zeta": 3.636}, "triple_over_quadruple_in_%": 0.6}], "against_VASP": {"about": "How close VASP's PAW files can come. These are other runs than those above: r²SCAN without spin and with Fermi smearing of 0.3 eV, for the pair and its atoms, so that both codes treat spin and occupations alike. The values are free energies. VASP had its PBE-made files, a cubic box of 11 Å and the stated cutoff. Its error is against PySCF with all electrons, and includes those of its frozen cores, its overlapping spheres, its cutoff and its box, and that of PySCF's basis. The box's reached 3.5% in tests with Cs, at 3 eV. VASP's error is given as a percentage only where the all-electron repulsion is over 3 eV. A null is a run that didn't converge or finish, as VASP's may not where its spheres overlap far.", "values": [{"distance_Å": 0.8, "all_electrons_eV": 143.9, "VASP_eV": {"Cr and Mn at 400 eV": 65.9, "Cr_pv and Mn_pv at 400 eV": 190.3, "Cr_sv_GW and Mn_sv_GW at 900 eV": 266.0}, "error_in_%": {"Cr and Mn at 400 eV": -54.2, "Cr_pv and Mn_pv at 400 eV": 32.2, "Cr_sv_GW and Mn_sv_GW at 900 eV": 84.8}}, {"distance_Å": 0.9, "all_electrons_eV": 77.82, "VASP_eV": {"Cr and Mn at 400 eV": 29.6, "Cr_pv and Mn_pv at 400 eV": 94.52, "Cr_sv_GW and Mn_sv_GW at 900 eV": 134.1}, "error_in_%": {"Cr and Mn at 400 eV": -62.0, "Cr_pv and Mn_pv at 400 eV": 21.5, "Cr_sv_GW and Mn_sv_GW at 900 eV": 72.3}}, {"distance_Å": 1.0, "all_electrons_eV": 39.94, "VASP_eV": {"Cr and Mn at 400 eV": 9.198, "Cr_pv and Mn_pv at 400 eV": 43.66, "Cr_sv_GW and Mn_sv_GW at 900 eV": 62.26}, "error_in_%": {"Cr and Mn at 400 eV": -77.0, "Cr_pv and Mn_pv at 400 eV": 9.3, "Cr_sv_GW and Mn_sv_GW at 900 eV": 55.9}}, {"distance_Å": 1.1, "all_electrons_eV": 17.49, "VASP_eV": {"Cr and Mn at 400 eV": -1.142, "Cr_pv and Mn_pv at 400 eV": 18.34, "Cr_sv_GW and Mn_sv_GW at 900 eV": 25.65}, "error_in_%": {"Cr and Mn at 400 eV": -106.5, "Cr_pv and Mn_pv at 400 eV": 4.9, "Cr_sv_GW and Mn_sv_GW at 900 eV": 46.7}}, {"distance_Å": 1.2, "all_electrons_eV": 4.546, "VASP_eV": {"Cr and Mn at 400 eV": -5.772, "Cr_pv and Mn_pv at 400 eV": 6.192, "Cr_sv_GW and Mn_sv_GW at 900 eV": 7.484}, "error_in_%": {"Cr and Mn at 400 eV": -227.0, "Cr_pv and Mn_pv at 400 eV": 36.2, "Cr_sv_GW and Mn_sv_GW at 900 eV": 64.6}}, {"distance_Å": 1.3, "all_electrons_eV": -2.465, "VASP_eV": {"Cr and Mn at 400 eV": -7.58, "Cr_pv and Mn_pv at 400 eV": 0.064, "Cr_sv_GW and Mn_sv_GW at 900 eV": -1.435}}, {"distance_Å": 1.4, "all_electrons_eV": -5.912, "VASP_eV": {"Cr and Mn at 400 eV": -8.293, "Cr_pv and Mn_pv at 400 eV": -3.279, "Cr_sv_GW and Mn_sv_GW at 900 eV": -5.541}}, {"distance_Å": 1.5, "all_electrons_eV": -7.322, "VASP_eV": {"Cr and Mn at 400 eV": -8.431, "Cr_pv and Mn_pv at 400 eV": -5.159, "Cr_sv_GW and Mn_sv_GW at 900 eV": -7.16}}, {"distance_Å": 1.6, "all_electrons_eV": -7.624, "VASP_eV": {"Cr and Mn at 400 eV": -8.149, "Cr_pv and Mn_pv at 400 eV": -6.155, "Cr_sv_GW and Mn_sv_GW at 900 eV": -7.527}}, {"distance_Å": 1.8, "all_electrons_eV": -6.827, "VASP_eV": {"Cr and Mn at 400 eV": -6.994, "Cr_pv and Mn_pv at 400 eV": -6.378, "Cr_sv_GW and Mn_sv_GW at 900 eV": -6.769}}, {"distance_Å": 2.0, "all_electrons_eV": null, "VASP_eV": {"Cr and Mn at 400 eV": -5.649, "Cr_pv and Mn_pv at 400 eV": -5.426, "Cr_sv_GW and Mn_sv_GW at 900 eV": -5.526}}, {"distance_Å": 2.2, "all_electrons_eV": -4.402, "VASP_eV": {"Cr and Mn at 400 eV": -4.435, "Cr_pv and Mn_pv at 400 eV": -4.323, "Cr_sv_GW and Mn_sv_GW at 900 eV": -4.365}}]}, "notes_on_the_results": {"doubts": ["At 1.3, 1.4 Å a coupled-cluster amplitude is over 0.25, so one determinant describes the pair poorly, and MP2 and CCSD(T) are less sure there.", "At 1, 1.1, 1.2, 1.3, 1.4, 1.5, 1.6 Å MP2 is over 1.5 eV and over 10% from CCSD(T), so its second order isn't enough there."]}, "run_times": ["a free atom's levels in PySCF, in r²SCAN and then Hartree–Fock, to choose its frozen core, 2 runs (1 atoms): 7 s each on 16 vCPUs (AMD EPYC).", "all-electron runs of a free atom in PySCF: a search of its configurations in r²SCAN, and then LDA, PBE0, ωB97M-V, Hartree–Fock, MP2 and CCSD(T), 2 runs (1 atoms): 36 to 37 s each on 16 vCPUs (AMD EPYC).", "all-electron runs of the pair at each distance in PySCF: a search of its configurations in r²SCAN, and then LDA, PBE0, ωB97M-V, Hartree–Fock, MP2 and CCSD(T) (2 atoms): 6,416 s on 32 vCPUs (AMD EPYC).", "a search of the pair's configurations, in all-electron Hartree–Fock in PySCF (2 atoms): 2,095 s on 16 vCPUs (Intel Xeon).", "all-electron runs of a free atom in PySCF, from each high-spin filling of its s and d orbitals: r²SCAN, LDA, PBE0, ωB97M-V, Hartree–Fock, MP2 and CCSD(T), 2 runs (1 atoms): 79 to 90 s each on 16 vCPUs (AMD EPYC, Intel Xeon).", "all-electron r²SCAN single points without spin in PySCF, of the pair and its atoms (2 atoms): 248 s on 16 vCPUs (Intel Xeon)."]}